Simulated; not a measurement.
{"formula": "La2Ni3GaGe4", "space_group": "P-4m2", "property": "plasma frequency and Fermi velocity", "method": {"name": "r²SCAN", "program": "The DFT code and BoltzTraP2 26.3.1", "known_error": "In our tests on 28 metals, its plasma frequencies missed the measured ones by 13% in the median and were mostly too high, most of all in the magnets Fe and FeSn, at 1.7 and 2.6 times the measured."}, "notes": ["BoltzTraP2 interpolated the bands from 288 irreducible k-points. The sums over the Fermi surface are at 300 K, without spin–orbit coupling. The plasma frequency is Drude's, unscreened. All electrons are taken to have one mean free path λ, which isn't calculated. Correlations that make electrons heavier are left out."], "values": {"plasma_frequency_eV": 4.28, "rms_fermi_velocity_1e5_m_per_s": 5.32, "resistivity_times_mean_free_path_1e-16_ohm_m2": 15.2, "lowest_plasma_frequency_eV": 2.46, "highest_plasma_frequency_eV": 4.95, "resistivity_times_mean_free_path_along_best_axis_1e-16_ohm_m2": 11.6, "resistivity_times_mean_free_path_along_worst_axis_1e-16_ohm_m2": 40.0}, "structure": {"cell": {"a": 4.2, "c": 10.01}, "sites": [["La", "2g", 0, 0.5, 0.258], ["Ni", "1a", 0, 0, 0], ["Ni", "2g", 0, 0.5, 0.6171], ["Ga", "1b", 0.5, 0.5, 0], ["Ge", "1c", 0.5, 0.5, 0.5], ["Ge", "1d", 0, 0, 0.5], ["Ge", "2g", 0, 0.5, 0.8571]], "relaxed_in": "r²SCAN", "starting_structure": "a calculated one from the Alexandria database"}, "ground_state": {"method": "r²SCAN", "program": "dft", "energy_above_hull_meV_per_atom": 36, "magnetic_order": "none"}, "notes_on_the_results": {"notes": ["The plasma frequency is 4.95 eV in the ab plane and 2.46 along c, with a root mean square of 4.28. On their own k-mesh, these sums have 0.44 states per eV and atom at the Fermi level.", "The resistivity times λ is 11.6 × 10⁻¹⁶ Ω m² in the ab plane and 40.0 along c, with a harmonic mean of 15.2."]}, "run_times": {"this_property": ["r²SCAN single point with band energies (10 atoms, 256 k-points, bands at 50 k-points): 31 s on 4 vCPUs (AMD EPYC).", "r²SCAN single point with band energies, 4 runs (10 atoms, 256 k-points): from 13 s (bands at 126 k-points) to 28 s (bands at 320 k-points) on 16 vCPUs (AMD EPYC), summing to 86 s.", "BoltzTraP2, band interpolation and Boltzmann transport, 3 runs (10 atoms, 5 bands): from 4 s (50 irreducible k-points) to 5 s (288 irreducible k-points) on 4 vCPUs (AMD EPYC), summing to 13 s.", "Together these used 26 vCPU-minutes."]}}